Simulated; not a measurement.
{"formula": "C16H10O4", "space_group": "P2_1/c", "property": "spin–orbit splittings at the band edges", "method": {"name": "r²SCAN with spin–orbit coupling", "program": "dft", "known_error": "In our tests on 11 semiconductors with no atom heavier than tellurium, r²SCAN's split-off energies were typically 5% under the measured ones (in Carrier and Wei, arXiv:cond-mat/0403409), while its gaps are usually too narrow, and its spin splittings have had only one test against measurement (Sakano et al., arXiv:1205.3005)."}, "notes": ["The bands, and so the gap, were made self-consistent with spin–orbit coupling, with no atom moved.", "The crystal has an inversion, which with time reversal keeps every level twofold, so no band's spins are split.", "Coordinates of k are in the reciprocal axes of the conventional cell."], "caution": "The crystal's structure or ground state is in some doubt; see the notes after the results.", "structure": {"cell": {"a": 10.993, "b": 5.321, "c": 10.802, "beta": 114.25}, "sites": [["C", "4e", 0.0401, 0.1012, 0.4958], ["C", "4e", 0.0547, 0.2171, 0.3893], ["C", "4e", 0.1482, 0.0869, 0.9458], ["C", "4e", 0.1854, 0.0951, 0.0834], ["C", "4e", 0.2733, 0.556, 0.6918], ["C", "4e", 0.3219, 0.5412, 0.8305], ["C", "4e", 0.4036, 0.6164, 0.2721], ["C", "4e", 0.4064, 0.7465, 0.3817], ["H", "4e", 0.0051, 0.1666, 0.2837], ["H", "4e", 0.1858, 0.5438, 0.3935], ["H", "4e", 0.2991, 0.1025, 0.3879], ["H", "4e", 0.448, 0.0561, 0.7585], ["H", "4e", 0.4613, 0.6988, 0.4871], ["O", "4e", 0.1203, 0.2141, 0.6155], ["O", "4e", 0.323, 0.7348, 0.1551]], "relaxed_in": "r²SCAN+rVV10", "starting_structure": "a measured one from the Crystallography Open Database"}, "values": {"r²SCAN_gap_without_the_coupling_eV": 1.98, "r²SCAN_gap_with_the_coupling_eV": 1.98, "valence_top_at": "Γ", "conduction_bottom_at": "near k = (0.17, 0, −0.5)", "valence_spin_splitting_meV": 0, "valence_spin_splitting_coefficient_α_eV_Å": 0, "conduction_spin_splitting_meV": 0, "conduction_spin_splitting_coefficient_α_eV_Å": 0}, "ground_state": {"method": "r²SCAN+rVV10", "program": "dft", "energy_above_hull_meV_per_atom": 326, "magnetic_order": "none"}, "notes_on_the_results": {"notes": ["Without the coupling, neither edge is a threefold level that lies clear of the other bands, so no split-off energy is given.", "The remaining notes are on the crystal's structure and ground state.", "In our tests on crystals of molecules, so narrow a gap in r²SCAN+rVV10 was typically 25 to 40% narrower than HSE06's, which may itself be too narrow."]}, "run_times": {"this_property": ["r²SCAN single point, 2 runs (60 atoms): 9 s (64 k-points) and 12 s (24 k-points) on 16 vCPUs.", "r²SCAN single point with band energies, 2 runs (60 atoms, 24 k-points): 8 s (bands at 21 k-points) and 12 s (bands at 61 k-points) on 16 vCPUs (AMD EPYC).", "r²SCAN+SOC single point with band energies (60 atoms, 24 k-points, with a search for the band edges over many further k-points): 17 s on 16 vCPUs (AMD EPYC).", "Together these used 15 vCPU-minutes."]}}